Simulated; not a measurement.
{"formula": "Sc4GaSiO", "space_group": "Cmcm", "property": "relaxed structure and formation energy", "method": {"name": "r²SCAN", "program": "dft", "known_error": "On alloys and other crystals with few anions or none in our tests, it missed measured formation enthalpies by 0.05 eV per atom and volumes by 1.5% on average. Its competing phases and elements may have used any of our builds. Put on one zero, their energies agreed within 0.13 meV per atom in nine of ten, but about one magnetic run in fifty ended in another state."}, "notes": ["A learned potential took the relaxation's first steps, and DFT finished it. No distortion of lower symmetry was looked for, except any that an order of spins or orbitals brings, so the crystal may be unstable against one.", "The hull is built from a list of measured and predicted phases of these elements, in the same method. Most of those were relaxed by a learned potential and then loosely by DFT, which in a few left the potential's cell as it was.", "In our tests the cohesive energies of 22 transition metals missed by 0.4 eV per atom on average, and a compound carries its elements' errors in proportion.", "The states at the Fermi level are averaged over about 0.1 eV.", "A label such as Sc1 counts that element's sites, in the structure's order.", "Our list of phases has no other structure of this formula, so none was compared.", "r²SCAN can give a metal moments that are too large, or that the real one lacks, and can choose the wrong order."], "structure": {"cell": {"a": 5.892, "b": 14.638, "c": 5.892}, "sites": [["Sc", "4c", 0, 0.0785, 0.25], ["Sc", "4c", 0, 0.4196, 0.25], ["Sc", "8d", 0.25, 0.25, 0], ["Ga", "4c", 0, 0.6112, 0.25], ["Si", "4c", 0, 0.8866, 0.25], ["O", "4c", 0, 0.2526, 0.25]], "relaxed_in": "r²SCAN", "before_relaxation": {"source": "a calculated one from the Alexandria database", "space_group": "Cmcm", "cell": {"a": 5.93, "b": 14.625, "c": 5.927}, "sites": [["Sc", "4c", 0, 0.0786, 0.25], ["Sc", "4c", 0, 0.4192, 0.25], ["Sc", "8d", 0.25, 0.25, 0], ["Ga", "4c", 0, 0.6109, 0.25], ["Si", "4c", 0, 0.8872, 0.25], ["O", "4c", 0, 0.2506, 0.25]]}}, "values": {"formation_energy_eV_per_atom": -1.381, "energy_above_hull_meV_per_atom": 80, "cohesive_energy_eV_per_atom": 5.16, "band_gap_eV": 0.0, "states_at_fermi_level_per_eV_per_atom": 0.58, "unenhanced_sommerfeld_coefficient_mJ_per_K2_per_mol_of_atoms": 1.36, "density_g_per_cm3": 3.84, "volume_Å3_per_atom": 18.15, "magnetic_order": "ferromagnetic", "kind_of_order_is_decided_in_this_method": true, "net_moment_μB_per_formula_unit": 0.94, "dimensions_of_bonding": 3, "is_polar": false, "nearest_neighbours_Å": {"Sc–O": 2.08, "Sc–Ga": 2.81, "Sc–Si": 2.81}, "neighbours": {"Sc1": "1 O at 2.55 Å, 3 Si (1 at 2.81 and 2 at 2.99 Å), 2 Ga at 2.98 Å and 4 Sc at 3.26 Å", "Sc2": "1 O at 2.44 Å, 3 Ga (1 at 2.81 and 2 at 2.98 Å), 2 Si at 2.99 Å and 4 Sc at 3.24 Å", "Sc3": "2 O at 2.08 Å (180° apart), 2 Si at 2.89 Å, 2 Ga at 2.91 Å and 8 Sc (4 at 2.95, 2 at 3.24 and 2 at 3.26 Å)", "Ga": "9 Sc (1 at 2.81, 4 at 2.91 and 4 at 2.98 Å)", "Si": "9 Sc (1 at 2.81, 4 at 2.89 and 4 at 2.99 Å)", "O": "6 Sc (4 at 2.08, 1 at 2.44 and 1 at 2.55 Å) [OSc₆ octahedron, uneven bonds]"}, "lowest_mixture_of_other_formulas": [{"formula": "Sc5Si3", "space_group": "P6_3/mcm", "share_of_atoms": 0.381, "formation_energy_eV_per_atom": -0.81, "structure_is_from": "the Materials Project"}, {"formula": "Sc3Ga2", "space_group": "I4/mcm", "share_of_atoms": 0.286, "formation_energy_eV_per_atom": -0.643, "structure_is_from": "the Materials Project"}, {"formula": "Sc2O3", "space_group": "Ia-3", "share_of_atoms": 0.191, "formation_energy_eV_per_atom": -3.857, "structure_is_from": "the Materials Project"}, {"formula": "Sc3GaO", "space_group": "Pm-3m", "share_of_atoms": 0.143, "formation_energy_eV_per_atom": -1.639, "structure_is_from": "OQMD"}], "energy_above_that_mixture_meV_per_atom": 80}, "notes_on_the_results": {"notes": ["The formation energy is relative to hcp Sc (ferromagnetic in r²SCAN, unlike the real metal; the moments lower that metal by about 40 meV per Sc atom), α-Ga, diamond Si and O₂ molecules."]}, "run_times": {"relaxation_and_ground_state": ["The learned potential PET-MAD, first guess at the structure, which DFT may not use (14 atoms): 12 s on 4 vCPUs (Intel Xeon).", "r²SCAN single point, 4 runs (14 atoms): from 7 s (120 k-points, light settings) to 52 s (120 k-points, spin-polarised, light settings) on 4 vCPUs, summing to 97 s.", "r²SCAN single point, 10 runs (spin-polarised): from 8 s (14 atoms, 144 k-points, light settings) to 78 s (28 atoms, 72 k-points, light settings) on 16 vCPUs (AMD EPYC), summing to 4.4 min.", "r²SCAN relaxation, 4 runs (spin-polarised): from 21 s (14 atoms, 160 k-points, 5 steps) to 3.4 min (28 atoms, 80 k-points, 10 steps) on 16 vCPUs, summing to 5.6 min.", "r²SCAN single point with band energies (14 atoms, 420 k-points, bands at 168 k-points, spin-polarised): 31 s on 16 vCPUs (AMD EPYC).", "Together these used 2.9 vCPU-hours."]}}